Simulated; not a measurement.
{"formula": "Ag4Bi2O5", "space_group": "Pnna", "property": "electric field gradients and quadrupole couplings", "method": {"name": "r²SCAN", "program": "dft", "known_error": "In our tests on 74 crystals, 83 quadrupole couplings of various elements lay typically 10% from the measured ones, and within 25% four times in five, though small ones can be far off."}, "notes": ["The gradients are for atoms at rest. Vzz is the tensor's principal value of largest size. A coupling is the size of eQVzz/h, for the isotope's tabulated quadrupole moment Q (Stone, IAEA, INDC(NDS)-0833, 2021, and for Bi arXiv:2503.19488). A site's number counts its element's sites in the structure's order. The gradients are calculated with harder PAW data than usual, which can change the gradients at elements other than Bi by about a tenth.", "Spin–orbit coupling is left out, which can move the gradients at and beside Bi. In our tests it moved some heavy elements' by next to nothing, and Bi's in Bi₂Se₃ by over half.", "The remaining notes are on the crystal's structure and ground state.", "r²SCAN puts Cu's and Ag's filled d levels too high, so such a compound's gap is typically 0.8 to 1.5 eV too narrow, and can close."], "caution": "Some of these results are doubtful; see the notes after them.", "values": {"sites": {"Ag1": {"Vzz_1e21_V_per_m2": -22.5, "asymmetry": 0.13}, "Ag2": {"Vzz_1e21_V_per_m2": -15.7, "asymmetry": 0.05}, "Ag3": {"Vzz_1e21_V_per_m2": -18.8, "asymmetry": 0.47}, "Bi": {"Vzz_1e21_V_per_m2": -52.9, "asymmetry": 0.59, "Vzz_axis": "at 50° to its shortest bond (to O)", "isotope": "209Bi", "quadrupole_coupling_size_MHz": 540, "highest_NQR_line_MHz": 87.5}, "O1": {"Vzz_1e21_V_per_m2": 3.63, "asymmetry": 0.29, "isotope": "17O", "quadrupole_coupling_size_MHz": 2.25, "highest_NQR_line_MHz": 0.664}, "O2": {"Vzz_1e21_V_per_m2": 6.28, "asymmetry": 0.83, "isotope": "17O", "quadrupole_coupling_size_MHz": 3.89, "highest_NQR_line_MHz": 1.06}, "O3": {"Vzz_1e21_V_per_m2": 5.8, "asymmetry": 0.53, "isotope": "17O", "quadrupole_coupling_size_MHz": 3.59, "highest_NQR_line_MHz": 1.03}}}, "structure": {"cell": {"a": 14.286, "b": 5.836, "c": 8.73}, "sites": [["Ag", "4c", 0.25, 0, 0.0632], ["Ag", "4d", 0.748, 0.25, 0.25], ["Ag", "8e", 0.0795, 0.511, 0.6427], ["Bi", "8e", 0.1114, 0.5039, 0.0845], ["O", "4c", 0.25, 0, 0.563], ["O", "8e", 0.0444, 0.0536, 0.6271], ["O", "8e", 0.115, 0.6359, 0.4185]], "relaxed_in": "r²SCAN", "starting_structure": "a measured one from the Crystallography Open Database"}, "ground_state": {"method": "r²SCAN", "program": "dft", "energy_above_hull_meV_per_atom": 6, "magnetic_order": "none"}, "notes_on_the_results": {"notes": ["By Löwdin's projections, Bi's p orbital along the axis of Vzz holds 0.76 electrons, and the two across it 0.55 each on average. These counts move charge from anions to cations, so they compare only between sites with like neighbours, and to about 0.03 electron. In our tests such counts followed large changes of a gradient, but not always those of about 10%.", "Where the asymmetry is near 1, Vzz's sign and axis say little."]}, "run_times": {"this_property": ["r²SCAN single point with electric field gradients (44 atoms, 60 k-points, 800 eV cutoff): 75 s on 16 vCPUs (AMD EPYC).", "r²SCAN single point (44 atoms, 60 k-points): 44 s on 16 vCPUs (AMD EPYC).", "Together these used 32 vCPU-minutes."]}}